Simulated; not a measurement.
{"material": "ErGa₂ on AlGaN₂(10-10)", "family": "contacts to nitride semiconductors", "design": {"semiconductor": "AlGaN2", "face": "(10-10)", "contact": "ErGa2"}, "name": "ErGa₂ on AlGaN₂(10-10)", "semiconductor": "AlGaN2", "semiconductor_face": "(10-10)", "contact": "ErGa2", "contact_structure": "relaxed from COD 1525485", "contact_space_group": "P6/mmm", "spin": "none, so any magnetic order is left out", "terminating_element": null, "segregated_element": null, "method": "Periodic cells of alternating semiconductor and contact, each with two interfaces and its own orientation of the contact, which takes the strain. The learned potential PET-MAD chose each cell's endings and arrangement. Our DFT code then relaxed all but the semiconductor's middle in r²SCAN (PAW, 480 eV). That build's own runs of the bulk crystals set its energies and levels against tables of the crystals' lattices, energies of formation and HSE06 band edges. A barrier joins r²SCAN's Fermi level to the bulk's HSE06 band edges through the electrostatic potential in that middle, with spin–orbit coupling in the valence edge. It is the named face's, and the interface energy is the mean of that face's and the opposite one's. The interface energy is against the bulk semiconductor and the strained contact, whose strain energy is the learned potential's, at the chemical potentials given, which are in the middle of any range that is left free, and against the pure element for any added atoms. That with no reservoir has each cell at the potentials that favour it least, of those that the two crystals allow with the difference between the two mixed elements held as given. A relaxation has settled once its forces are under 0.12 eV/Å and the next step promises under 0.03 eV, or once they are under 0.35 eV/Å and two steps have gained under 0.03 eV.", "check_against_measurements": {"summary": "This method failed its comparison with measurements on such contacts. Against published electron barriers of 13 contacts on GaN and AlN, it was 1.16 eV off (root mean square), though studies of n-type and p-type layers differ by more than that among themselves. Within one study, the difference between two contacts was 1.00 eV off, which is worse than the 0.42 eV of predicting none. AlGaN₂, BN, most compounds and interface energies are unchecked. That comparison came before the search was made to favour stoichiometric faces, and a rerun of most of its cases was still worse than predicting none. The calculated gaps of GaN and AlN are 3.15 and 5.61 eV, against a measured 3.43 (Liu et al., MRS Proceedings) and 6.02 (Physical Review B 82, 075208, 2010). So these values are this method's, and aren't known to be a real contact's.", "properties": {}}, "notes": ["this face is nonpolar, but the ordered crystal's two sides differ, so the barrier is one side's, and is rough, as the potential's slope in the semiconductor's middle is followed in a straight line to the face", "the 4f electrons of Er are held in the core, as for a trivalent atom", "every interface is clean and at 0 K; the search lets the outer 3 to 4 Å of each crystal mix, which for a reactive metal can take up most or all of the contact, as that may be only 11 Å thick", "the search is short and can miss the lowest arrangement, and the barriers have no image lowering or band bending", "the k-mesh is shifted to leave out the zone's centre, so states at a band's very edge aren't sampled; a negative barrier means that the Fermi level lies in the band, and its size is rough", "VASP supplied the band edges' small steps from the k-mesh to the true extrema, and the spin–orbit shift", "the learned potential was given Y in place of Er", "the two mixed elements' chemical potentials differ as the energies of formation of AlN and GaN do, or as nearly as the contact allows", "in choosing the cells, any more or less N than a stoichiometric face has was priced at whichever end of the semiconductor's range of chemical potentials favours it least", "AlGaN₂ is an ordered crystal, which stands for the alloy with equal parts"], "caution": "Some of these results are doubtful; see the notes after them.", "electron_barrier_eV": 1.47, "hole_barrier_eV": 2.71, "hse06_band_gap_eV": 4.18, "interface_energy_J_per_m2": 0.7, "interface_energy_with_no_reservoir_J_per_m2": 1.48, "values_are": "means over the cells", "cells_without_a_result": 0, "barrier_standard_error_eV": 0.19, "barrier_standard_error_is": "from the 0.27 eV by which such a contact's cells usually scatter", "chemical_potentials_against_the_elements_eV": {"Al": -2.5, "Ga": -0.54, "N": -0.75, "Er": -1.08}, "cells": [{"contact_face": "(10-11)", "contact_strains_percent": [1.0, -5.9], "area_angstrom2": 64.1, "formula": "Al32Er19Ga59N68", "electron_barrier_eV": 1.3, "hole_barrier_eV": 2.88, "interface_energy_J_per_m2": 0.65, "rough_electron_barrier_at_the_opposite_face_eV": 1.32, "k_mesh": [4, 4, 1], "largest_force_eV_per_angstrom": 0.112, "relaxation_settled": true, "thickest_mixed_layer_angstrom": 2.0, "contact_atoms": 43, "contact_atoms_over_3.6_angstrom_from_the_semiconductors": 25, "structure_from_the_learned_potential": {"lattice_angstrom": [[6.291, 5.098, 0.0], [-6.291, 5.098, 0.0], [-4.384, 1.774, 36.949]], "species": ["Ga", "Ga", "Ga", "Er", "Er", "Er", "Ga", "Ga", "Ga", "Ga", "Ga", "Ga", "Ga", "Er", "Er", "Ga", "Er", "N", "Ga", "N", "N", "Ga", "Er", "N", "Er", "Al", "N", "N", "Al", "N", "Al", "N", "Al", "N", "N", "Ga", "Ga", "N", "N", "Ga", "Ga", "Al", "N", "Al", "N", "Al", "N", "Al", "N", "Ga", "N", "Ga", "N", "Ga", "N", "Ga", "N", "Al", "N", "Al", "N", "Al", "N", "Al", "N", "Ga", "N", "Ga", "N", "Ga", "N", "Ga", "N", "Al", "N", "Al", "N", "Al", "N", "Al", "N", "Ga", "N", "Ga", "N", "Ga", "N", "Ga", "N", "Al", "N", "Al", "N", "Al", "N", "Al", "N", "Ga", "N", "Ga", "N", "Ga", "N", "Ga", "N", "Al", "N", "Al", "N", "Al", "N", "Al", "N", "Ga", "N", "Ga", "N", "Ga", "N", "Ga", "N", "Al", "Al", "Al", "Al", "N", "N", "N", "N", "N", "N", "Ga", "Ga", "N", "N", "Ga", "Ga", "Al", "Al", "Al", "Al", "N", "N", "N", "N", "N", "N", "Ga", "Ga", "N", "Ga", "N", "Er", "Er", "Er", "Er", "Er", "Ga", "Ga", "Ga", "Ga", "Ga", "Ga", "Er", "Er", "Er", "Ga", "Ga", "Ga", "Ga", "Ga", "Ga", "Er", "Er", "Er", "Ga", "Ga", "Ga"], "cartesian_positions_angstrom": [[3.825, 4.87, -15.776], [-0.388, 4.834, -15.664], [-4.494, 4.886, -15.63], [-0.353, 2.017, -15.28], [-2.441, 7.092, -15.269], [1.789, 7.115, -15.267], [-0.37, 9.203, -14.872], [1.775, 4.245, -14.644], [-2.456, 4.281, -14.285], [1.727, 2.373, -13.14], [-0.505, 7.662, -13.062], [-2.171, 2.216, -12.955], [1.716, 7.013, -12.285], [-0.156, 4.546, -12.164], [-5.992, 5.281, -12.044], [-2.492, 6.413, -12.176], [3.305, 4.68, -11.788], [1.473, 5.616, -10.706], [-1.046, 2.199, -10.509], [-1.635, 5.503, -10.557], [4.906, 5.389, -10.441], [1.485, 2.405, -10.494], [-3.316, 3.847, -10.506], [-4.638, 5.574, -10.317], [-0.256, 7.339, -10.227], [1.609, 5.109, -8.799], [-1.649, 3.176, -8.781], [1.607, 3.202, -8.717], [4.744, 5.004, -8.62], [1.541, 8.315, -8.677], [-1.577, 5.114, -8.634], [-1.507, 8.238, -8.558], [-4.79, 5.134, -8.506], [0.032, 5.69, -7.82], [3.135, 5.639, -7.785], [-3.114, 7.628, -7.745], [-0.011, 2.574, -7.749], [-3.138, 5.65, -7.705], [-0.046, 0.616, -7.669], [3.107, 7.582, -7.734], [0.044, 7.676, -7.557], [0.01, 5.106, -5.911], [-0.008, 3.225, -5.946], [-3.142, 5.093, -5.884], [-3.144, 3.192, -5.94], [3.141, 5.093, -5.919], [3.139, 3.202, -5.925], [-0.008, 0.043, -5.856], [0.011, 8.344, -5.831], [-1.573, 2.55, -4.994], [4.718, 5.681, -4.994], [1.573, 7.647, -4.994], [1.573, 5.681, -4.994], [1.573, 2.55, -4.994], [-4.718, 5.681, -4.994], [-1.573, 7.647, -4.994], [-1.573, 5.681, -4.994], [1.573, 5.109, -3.178], [1.573, 3.217, -3.178], [-1.573, 5.109, -3.178], [-1.573, 3.217, -3.178], [4.718, 5.109, -3.178], [-1.573, 8.314, -3.178], [-4.718, 5.109, -3.178], [1.573, 8.314, -3.178], [0.0, 2.55, -2.27], [0.0, 0.584, -2.27], [-3.145, 2.55, -2.27], [3.145, 5.681, -2.27], [3.145, 2.55, -2.27], [-3.145, 5.681, -2.27], [0.0, 7.647, -2.27], [0.0, 5.681, -2.27], [3.145, 5.109, -0.454], [3.145, 3.217, -0.454], [0.0, 5.109, -0.454], [0.0, 3.217, -0.454], [0.0, 0.012, -0.454], [0.0, 8.314, -0.454], [-3.145, 5.109, -0.454], [-3.145, 3.217, -0.454], [1.573, 2.55, 0.454], [-4.718, 5.681, 0.454], [-1.573, 2.55, 0.454], [4.718, 5.681, 0.454], [-1.573, 7.647, 0.454], [-1.573, 5.681, 0.454], [1.573, 7.647, 0.454], [1.573, 5.681, 0.454], [4.718, 5.109, 2.27], [-1.573, 8.314, 2.27], [1.573, 5.109, 2.27], [1.573, 3.217, 2.27], [-4.718, 5.109, 2.27], [1.573, 8.314, 2.27], [-1.573, 5.109, 2.27], [-1.573, 3.217, 2.27], [3.145, 2.55, 3.178], [-3.145, 5.681, 3.178], [0.0, 2.55, 3.178], [0.0, 0.584, 3.178], [0.0, 7.647, 3.178], [0.0, 5.681, 3.178], [-3.145, 2.55, 3.178], [3.145, 5.681, 3.178], [0.0, 0.012, 4.994], [0.0, 8.314, 4.994], [3.145, 5.109, 4.994], [3.145, 3.217, 4.994], [-3.145, 5.109, 4.994], [-3.145, 3.217, 4.994], [0.0, 5.109, 4.994], [0.0, 3.217, 4.994], [-1.57, 7.65, 5.891], [-1.57, 5.685, 5.909], [1.573, 2.556, 5.888], [-4.718, 5.685, 5.896], [1.573, 7.65, 5.901], [1.572, 5.688, 5.916], [-1.575, 2.553, 5.891], [4.715, 5.685, 5.909], [-4.717, 5.101, 7.674], [-1.563, 5.105, 7.698], [4.711, 5.106, 7.698], [1.573, 5.112, 7.712], [1.573, 3.221, 7.719], [-1.563, 8.312, 7.73], [-1.582, 3.214, 7.73], [1.573, 8.308, 7.767], [-3.152, 5.683, 8.585], [0.008, 0.586, 8.585], [-3.149, 7.656, 8.614], [0.005, 2.558, 8.614], [3.142, 5.688, 8.646], [0.003, 5.688, 8.647], [-0.01, 7.64, 8.644], [3.156, 7.64, 8.644], [0.033, 10.21, 10.332], [-3.175, 5.115, 10.332], [3.174, 5.064, 10.417], [-0.026, 5.065, 10.418], [3.196, 3.201, 10.417], [-0.051, 3.201, 10.418], [-0.005, 8.298, 10.573], [-3.141, 3.201, 10.573], [4.734, 5.616, 11.363], [-1.588, 5.617, 11.364], [-1.51, 2.497, 11.431], [-1.635, 7.596, 11.431], [-4.718, 5.54, 11.452], [1.572, 7.567, 11.434], [1.574, 5.57, 11.484], [1.574, 2.752, 11.881], [-3.064, 4.737, 13.051], [-0.087, 9.843, 13.052], [3.29, 5.818, 13.513], [-0.153, 5.816, 13.513], [-0.723, 2.935, 13.935], [-2.419, 8.042, 13.938], [1.571, 8.044, 14.368], [-2.511, 6.211, 15.568], [-0.648, 1.11, 15.574], [1.566, 6.172, 15.869], [1.566, 3.272, 15.973], [-2.513, 3.309, 16.355], [-0.632, 8.406, 16.354], [-4.724, 5.37, 16.31], [-0.534, 5.602, 16.899], [3.664, 5.6, 16.9], [3.623, 3.829, 18.475], [-0.493, 3.84, 18.486], [1.575, 9.008, 18.369], [1.576, 6.07, 19.031], [-2.662, 6.059, 18.986], [-0.505, 0.971, 18.99], [1.568, 3.152, 19.526], [-2.634, 3.158, 19.491], [-0.52, 8.31, 19.468]]}, "structure_relaxed_in_r2scan": {"lattice_angstrom": [[6.291, 5.098, 0.0], [-6.291, 5.098, 0.0], [-4.278, 2.003, 36.759]], "species": ["Ga", "Ga", "Ga", "Er", "Er", "Er", "Ga", "Ga", "Ga", "Ga", "Ga", "Ga", "Ga", "Er", "Er", "Ga", "Er", "N", "Ga", "N", "N", "Ga", "Er", "N", "Er", "Al", "N", "N", "Al", "N", "Al", "N", "Al", "N", "N", "Ga", "Ga", "N", "N", "Ga", "Ga", "Al", "N", "Al", "N", "Al", "N", "Al", "N", "Ga", "N", "Ga", "N", "Ga", "N", "Ga", "N", "Al", "N", "Al", "N", "Al", "N", "Al", "N", "Ga", "N", "Ga", "N", "Ga", "N", "Ga", "N", "Al", "N", "Al", "N", "Al", "N", "Al", "N", "Ga", "N", "Ga", "N", "Ga", "N", "Ga", "N", "Al", "N", "Al", "N", "Al", "N", "Al", "N", "Ga", "N", "Ga", "N", "Ga", "N", "Ga", "N", "Al", "N", "Al", "N", "Al", "N", "Al", "N", "Ga", "N", "Ga", "N", "Ga", "N", "Ga", "N", "Al", "Al", "Al", "Al", "N", "N", "N", "N", "N", "N", "Ga", "Ga", "N", "N", "Ga", "Ga", "Al", "Al", "Al", "Al", "N", "N", "N", "N", "N", "N", "Ga", "Ga", "N", "Ga", "N", "Er", "Er", "Er", "Er", "Er", "Ga", "Ga", "Ga", "Ga", "Ga", "Ga", "Er", "Er", "Er", "Ga", "Ga", "Ga", "Ga", "Ga", "Ga", "Er", "Er", "Er", "Ga", "Ga", "Ga"], "cartesian_positions_angstrom": [[3.721, 4.886, -15.62], [-0.429, 4.912, -15.515], [-4.652, 5.017, -15.364], [-0.476, 1.995, -15.296], [-2.527, 7.064, -15.288], [1.651, 7.072, -15.202], [-0.487, 9.137, -14.801], [1.686, 4.176, -14.559], [-2.528, 4.045, -14.676], [1.627, 2.143, -13.269], [-0.598, 7.488, -13.087], [-2.257, 2.334, -12.951], [1.674, 7.227, -12.206], [-0.191, 4.631, -12.123], [-5.954, 5.103, -11.991], [-2.609, 6.758, -11.848], [3.259, 4.778, -11.846], [1.453, 5.59, -10.69], [-1.023, 2.218, -10.649], [-1.629, 5.542, -10.508], [4.918, 5.403, -10.49], [1.568, 2.43, -10.513], [-3.267, 3.88, -10.445], [-4.626, 5.572, -10.303], [-0.245, 7.324, -10.192], [1.61, 5.092, -8.812], [-1.633, 3.188, -8.741], [1.592, 3.195, -8.671], [4.752, 5.019, -8.668], [1.556, 8.319, -8.633], [-1.561, 5.123, -8.622], [-1.484, 8.256, -8.531], [-4.79, 5.144, -8.511], [0.043, 5.703, -7.792], [3.145, 5.638, -7.787], [-3.109, 7.637, -7.76], [-0.02, 2.576, -7.77], [-3.135, 5.662, -7.691], [-0.049, 0.621, -7.668], [3.125, 7.581, -7.739], [0.058, 7.69, -7.55], [0.012, 5.103, -5.928], [-0.008, 3.218, -5.93], [-3.142, 5.094, -5.898], [-3.144, 3.191, -5.916], [3.144, 5.091, -5.942], [3.143, 3.201, -5.907], [-0.011, 0.047, -5.874], [0.011, 8.348, -5.806], [-1.573, 2.55, -4.994], [4.718, 5.681, -4.994], [1.573, 7.647, -4.994], [1.573, 5.681, -4.994], [1.573, 2.55, -4.994], [-4.718, 5.681, -4.994], [-1.573, 7.647, -4.994], [-1.573, 5.681, -4.994], [1.573, 5.109, -3.178], [1.573, 3.217, -3.178], [-1.573, 5.109, -3.178], [-1.573, 3.217, -3.178], [4.718, 5.109, -3.178], [-1.573, 8.314, -3.178], [-4.718, 5.109, -3.178], [1.573, 8.314, -3.178], [0.0, 2.55, -2.27], [0.0, 0.584, -2.27], [-3.145, 2.55, -2.27], [3.145, 5.681, -2.27], [3.145, 2.55, -2.27], [-3.145, 5.681, -2.27], [0.0, 7.647, -2.27], [0.0, 5.681, -2.27], [3.145, 5.109, -0.454], [3.145, 3.217, -0.454], [0.0, 5.109, -0.454], [0.0, 3.217, -0.454], [0.0, 0.012, -0.454], [0.0, 8.314, -0.454], [-3.145, 5.109, -0.454], [-3.145, 3.217, -0.454], [1.573, 2.55, 0.454], [-4.718, 5.681, 0.454], [-1.573, 2.55, 0.454], [4.718, 5.681, 0.454], [-1.573, 7.647, 0.454], [-1.573, 5.681, 0.454], [1.573, 7.647, 0.454], [1.573, 5.681, 0.454], [4.718, 5.109, 2.27], [-1.573, 8.314, 2.27], [1.573, 5.109, 2.27], [1.573, 3.217, 2.27], [-4.718, 5.109, 2.27], [1.573, 8.314, 2.27], [-1.573, 5.109, 2.27], [-1.573, 3.217, 2.27], [3.145, 2.55, 3.178], [-3.145, 5.681, 3.178], [0.0, 2.55, 3.178], [0.0, 0.584, 3.178], [0.0, 7.647, 3.178], [0.0, 5.681, 3.178], [-3.145, 2.55, 3.178], [3.145, 5.681, 3.178], [0.0, 0.012, 4.994], [0.0, 8.314, 4.994], [3.145, 5.109, 4.994], [3.145, 3.217, 4.994], [-3.145, 5.109, 4.994], [-3.145, 3.217, 4.994], [0.0, 5.109, 4.994], [0.0, 3.217, 4.994], [-1.568, 7.647, 5.908], [-1.571, 5.683, 5.899], [1.573, 2.552, 5.901], [-4.718, 5.683, 5.888], [1.573, 7.646, 5.917], [1.573, 5.686, 5.9], [-1.577, 2.549, 5.909], [4.717, 5.683, 5.898], [-4.717, 5.091, 7.687], [-1.565, 5.097, 7.711], [4.713, 5.098, 7.71], [1.574, 5.108, 7.718], [1.573, 3.213, 7.709], [-1.559, 8.301, 7.724], [-1.583, 3.203, 7.726], [1.574, 8.297, 7.751], [-3.155, 5.674, 8.583], [0.012, 0.577, 8.583], [-3.149, 7.644, 8.63], [0.006, 2.547, 8.633], [3.144, 5.682, 8.624], [0.003, 5.681, 8.625], [-0.004, 7.637, 8.68], [3.151, 7.638, 8.682], [0.031, 10.203, 10.359], [-3.17, 5.109, 10.36], [3.173, 5.057, 10.419], [-0.022, 5.058, 10.423], [3.194, 3.191, 10.404], [-0.043, 3.192, 10.408], [0.012, 8.287, 10.542], [-3.154, 3.192, 10.546], [4.734, 5.612, 11.332], [-1.585, 5.611, 11.336], [-1.508, 2.508, 11.462], [-1.634, 7.606, 11.457], [-4.717, 5.595, 11.46], [1.573, 7.593, 11.52], [1.578, 5.538, 11.444], [1.576, 2.782, 11.858], [-3.052, 4.861, 13.103], [-0.114, 9.987, 13.102], [3.268, 5.818, 13.481], [-0.166, 5.824, 13.488], [-0.785, 2.993, 13.863], [-2.338, 8.098, 13.859], [1.57, 8.039, 14.169], [-2.566, 6.38, 15.601], [-0.621, 1.263, 15.609], [1.548, 6.268, 15.804], [1.551, 3.333, 15.997], [-2.58, 3.36, 16.281], [-0.592, 8.466, 16.289], [-4.73, 5.385, 16.131], [-0.557, 5.571, 16.675], [3.649, 5.557, 16.673], [3.634, 4.081, 18.502], [-0.544, 4.057, 18.482], [1.577, 9.286, 18.351], [1.532, 6.22, 18.933], [-2.607, 6.22, 18.887], [-0.538, 1.119, 18.898], [1.555, 3.182, 19.246], [-2.672, 3.174, 19.263], [-0.509, 8.362, 19.262]]}}, {"contact_face": "(10-11)", "contact_strains_percent": [1.0, -5.9], "area_angstrom2": 64.1, "formula": "Al32Er15Ga59N69", "electron_barrier_eV": 1.64, "hole_barrier_eV": 2.54, "interface_energy_J_per_m2": 0.76, "rough_electron_barrier_at_the_opposite_face_eV": 1.83, "k_mesh": [4, 4, 1], "largest_force_eV_per_angstrom": 0.08, "relaxation_settled": true, "thickest_mixed_layer_angstrom": 0.2, "contact_atoms": 38, "contact_atoms_over_3.6_angstrom_from_the_semiconductors": 25, "structure_from_the_learned_potential": {"lattice_angstrom": [[6.291, 5.098, 0.0], [-6.291, 5.098, 0.0], [0.763, -0.847, 36.168]], "species": ["Ga", "Ga", "Ga", "Er", "Er", "Er", "Ga", "Ga", "Ga", "Ga", "Er", "Er", "Er", "Ga", "Ga", "Ga", "Ga", "Ga", "N", "N", "N", "N", "N", "N", "Al", "Al", "N", "N", "Al", "Al", "N", "Ga", "N", "Ga", "N", "N", "Ga", "Ga", "Al", "N", "Al", "N", "Al", "N", "Al", "N", "Ga", "N", "Ga", "N", "Ga", "N", "Ga", "N", "Al", "N", "Al", "N", "Al", "N", "Al", "N", "Ga", "N", "Ga", "N", "Ga", "N", "Ga", "N", "Al", "N", "Al", "N", "Al", "N", "Al", "N", "Ga", "N", "Ga", "N", "Ga", "N", "Ga", "N", "Al", "N", "Al", "N", "Al", "N", "Al", "N", "Ga", "N", "Ga", "N", "Ga", "N", "Ga", "N", "Al", "N", "Al", "N", "Al", "N", "Al", "N", "Ga", "N", "Ga", "N", "Ga", "N", "Ga", "N", "Al", "Al", "Al", "Al", "N", "N", "N", "N", "N", "N", "N", "N", "Ga", "Ga", "Ga", "Ga", "Al", "Al", "Al", "Al", "N", "N", "N", "N", "N", "N", "N", "Ga", "N", "Ga", "Ga", "Ga", "Er", "Er", "N", "Er", "Ga", "Ga", "Ga", "Ga", "Ga", "Er", "Ga", "Er", "Er", "Ga", "Ga", "Ga", "Ga", "Ga", "Ga", "Er", "Er", "Er", "Ga", "Ga", "Ga"], "cartesian_positions_angstrom": [[3.131, 5.219, -15.04], [-5.29, 5.136, -14.896], [-1.014, 5.132, -14.849], [1.137, 2.995, -14.649], [-1.117, 8.098, -14.723], [-3.179, 3.093, -14.399], [1.057, 6.223, -14.206], [-1.073, 1.138, -14.227], [-3.149, 5.929, -13.768], [3.173, 2.944, -12.505], [3.144, 5.656, -11.829], [-0.164, 4.973, -11.743], [0.162, 10.063, -11.761], [-3.153, 4.821, -11.32], [-1.464, 7.646, -10.504], [1.46, 2.55, -10.518], [-1.248, 2.565, -10.441], [1.246, 7.666, -10.439], [1.486, 5.746, -10.418], [4.809, 5.741, -10.423], [-1.679, 5.706, -10.359], [-4.624, 5.709, -10.363], [-1.579, 8.322, -8.68], [1.578, 3.222, -8.687], [1.567, 5.124, -8.644], [4.726, 5.126, -8.646], [-1.566, 3.215, -8.63], [1.565, 8.314, -8.63], [-1.591, 5.111, -8.577], [-4.701, 5.113, -8.579], [3.146, 5.673, -7.732], [-3.146, 7.645, -7.748], [0.004, 0.587, -7.709], [3.145, 7.629, -7.74], [-0.004, 5.684, -7.709], [-3.147, 5.685, -7.675], [0.016, 2.549, -7.708], [-0.015, 7.646, -7.706], [0.002, 5.11, -5.891], [0.005, 3.216, -5.908], [-3.145, 5.101, -5.879], [-3.146, 3.204, -5.918], [3.146, 5.107, -5.906], [3.145, 3.212, -5.927], [-0.001, 0.013, -5.891], [-0.005, 8.314, -5.907], [-1.573, 2.55, -4.994], [4.718, 5.681, -4.994], [1.573, 7.647, -4.994], [1.573, 5.681, -4.994], [1.573, 2.55, -4.994], [-4.718, 5.681, -4.994], [-1.573, 7.647, -4.994], [-1.573, 5.681, -4.994], [1.573, 5.109, -3.178], [1.573, 3.217, -3.178], [-1.573, 5.109, -3.178], [-1.573, 3.217, -3.178], [4.718, 5.109, -3.178], [-1.573, 8.314, -3.178], [-4.718, 5.109, -3.178], [1.573, 8.314, -3.178], [0.0, 2.55, -2.27], [0.0, 0.584, -2.27], [-3.145, 2.55, -2.27], [3.145, 5.681, -2.27], [3.145, 2.55, -2.27], [-3.145, 5.681, -2.27], [0.0, 7.647, -2.27], [0.0, 5.681, -2.27], [3.145, 5.109, -0.454], [3.145, 3.217, -0.454], [0.0, 5.109, -0.454], [0.0, 3.217, -0.454], [0.0, 0.012, -0.454], [0.0, 8.314, -0.454], [-3.145, 5.109, -0.454], [-3.145, 3.217, -0.454], [1.573, 2.55, 0.454], [-4.718, 5.681, 0.454], [-1.573, 2.55, 0.454], [4.718, 5.681, 0.454], [-1.573, 7.647, 0.454], [-1.573, 5.681, 0.454], [1.573, 7.647, 0.454], [1.573, 5.681, 0.454], [4.718, 5.109, 2.27], [-1.573, 8.314, 2.27], [1.573, 5.109, 2.27], [1.573, 3.217, 2.27], [-4.718, 5.109, 2.27], [1.573, 8.314, 2.27], [-1.573, 5.109, 2.27], [-1.573, 3.217, 2.27], [3.145, 2.55, 3.178], [-3.145, 5.681, 3.178], [0.0, 2.55, 3.178], [0.0, 0.584, 3.178], [0.0, 7.647, 3.178], [0.0, 5.681, 3.178], [-3.145, 2.55, 3.178], [3.145, 5.681, 3.178], [0.0, 0.012, 4.994], [0.0, 8.314, 4.994], [3.145, 5.109, 4.994], [3.145, 3.217, 4.994], [-3.145, 5.109, 4.994], [-3.145, 3.217, 4.994], [0.0, 5.109, 4.994], [0.0, 3.217, 4.994], [-1.573, 7.651, 5.901], [-1.573, 5.685, 5.904], [1.573, 2.548, 5.898], [-4.716, 5.684, 5.909], [1.574, 7.655, 5.898], [1.57, 5.689, 5.887], [-1.573, 2.554, 5.904], [4.718, 5.686, 5.9], [1.568, 5.108, 7.671], [-1.568, 5.109, 7.702], [4.719, 5.114, 7.7], [-4.714, 5.115, 7.718], [1.575, 8.32, 7.727], [-1.578, 8.315, 7.738], [1.573, 3.214, 7.735], [-1.573, 3.215, 7.742], [3.122, 5.698, 8.572], [0.015, 5.691, 8.594], [-0.005, 0.584, 8.612], [-3.127, 5.682, 8.625], [0.007, 7.66, 8.628], [-3.148, 7.635, 8.631], [0.001, 2.536, 8.635], [3.137, 7.667, 8.645], [3.093, 5.107, 10.326], [0.032, 5.097, 10.359], [-0.017, 10.222, 10.426], [-3.097, 5.134, 10.438], [0.018, 8.326, 10.464], [0.0, 3.209, 10.485], [3.128, 3.218, 10.498], [-3.161, 3.237, 10.506], [4.646, 5.68, 11.23], [-4.707, 5.695, 11.273], [-1.494, 5.717, 11.335], [-1.562, 7.678, 11.362], [1.583, 5.671, 11.4], [-1.585, 2.557, 11.404], [1.561, 7.649, 11.422], [1.566, 2.564, 11.456], [3.599, 5.396, 13.184], [-0.119, 5.628, 13.235], [1.286, 7.942, 13.404], [-4.517, 5.167, 13.415], [-0.665, 8.374, 13.788], [-1.491, 2.877, 13.906], [1.301, 2.922, 13.992], [-2.311, 4.735, 15.417], [1.762, 4.725, 15.579], [1.764, 7.651, 15.689], [-0.378, 9.866, 15.674], [-2.499, 7.643, 16.103], [-0.276, 2.593, 16.421], [-0.328, 5.529, 16.583], [-4.434, 5.311, 16.68], [3.832, 5.494, 16.65], [1.816, 1.923, 18.43], [-0.296, 7.103, 18.369], [3.878, 6.994, 18.559], [-2.315, 4.913, 18.973], [1.713, 4.926, 18.824], [5.997, 4.912, 18.853], [-2.405, 7.913, 19.254], [1.806, 7.964, 19.259], [-0.291, 2.751, 19.431]]}, "structure_relaxed_in_r2scan": {"lattice_angstrom": [[6.291, 5.098, 0.0], [-6.291, 5.098, 0.0], [0.739, -0.873, 35.997]], "species": ["Ga", "Ga", "Ga", "Er", "Er", "Er", "Ga", "Ga", "Ga", "Ga", "Er", "Er", "Er", "Ga", "Ga", "Ga", "Ga", "Ga", "N", "N", "N", "N", "N", "N", "Al", "Al", "N", "N", "Al", "Al", "N", "Ga", "N", "Ga", "N", "N", "Ga", "Ga", "Al", "N", "Al", "N", "Al", "N", "Al", "N", "Ga", "N", "Ga", "N", "Ga", "N", "Ga", "N", "Al", "N", "Al", "N", "Al", "N", "Al", "N", "Ga", "N", "Ga", "N", "Ga", "N", "Ga", "N", "Al", "N", "Al", "N", "Al", "N", "Al", "N", "Ga", "N", "Ga", "N", "Ga", "N", "Ga", "N", "Al", "N", "Al", "N", "Al", "N", "Al", "N", "Ga", "N", "Ga", "N", "Ga", "N", "Ga", "N", "Al", "N", "Al", "N", "Al", "N", "Al", "N", "Ga", "N", "Ga", "N", "Ga", "N", "Ga", "N", "Al", "Al", "Al", "Al", "N", "N", "N", "N", "N", "N", "N", "N", "Ga", "Ga", "Ga", "Ga", "Al", "Al", "Al", "Al", "N", "N", "N", "N", "N", "N", "N", "Ga", "N", "Ga", "Ga", "Ga", "Er", "Er", "N", "Er", "Ga", "Ga", "Ga", "Ga", "Ga", "Er", "Ga", "Er", "Er", "Ga", "Ga", "Ga", "Ga", "Ga", "Ga", "Er", "Er", "Er", "Ga", "Ga", "Ga"], "cartesian_positions_angstrom": [[3.11, 5.281, -15.02], [-5.308, 5.13, -14.818], [-0.995, 5.145, -14.762], [1.138, 3.007, -14.633], [-1.139, 8.117, -14.702], [-3.169, 3.098, -14.429], [1.049, 6.289, -14.124], [-1.074, 1.16, -14.15], [-3.162, 5.94, -13.757], [3.16, 2.959, -12.472], [3.144, 5.676, -11.818], [-0.146, 4.973, -11.709], [0.144, 10.063, -11.726], [-3.148, 4.906, -11.345], [-1.485, 7.643, -10.519], [1.479, 2.547, -10.522], [-1.25, 2.575, -10.441], [1.248, 7.677, -10.439], [1.49, 5.749, -10.419], [4.807, 5.743, -10.426], [-1.653, 5.697, -10.349], [-4.645, 5.696, -10.355], [-1.579, 8.317, -8.679], [1.58, 3.219, -8.68], [1.568, 5.123, -8.646], [4.724, 5.123, -8.649], [-1.564, 3.212, -8.616], [1.566, 8.311, -8.615], [-1.585, 5.104, -8.575], [-4.708, 5.106, -8.578], [3.147, 5.672, -7.728], [-3.145, 7.642, -7.751], [0.0, 0.589, -7.704], [3.146, 7.626, -7.742], [-0.0, 5.686, -7.703], [-3.146, 5.685, -7.676], [0.016, 2.548, -7.712], [-0.015, 7.646, -7.711], [0.002, 5.11, -5.895], [0.006, 3.215, -5.903], [-3.146, 5.101, -5.884], [-3.145, 3.204, -5.912], [3.146, 5.106, -5.909], [3.145, 3.21, -5.922], [-0.002, 0.013, -5.896], [-0.005, 8.313, -5.903], [-1.573, 2.55, -4.994], [4.718, 5.681, -4.994], [1.573, 7.647, -4.994], [1.573, 5.681, -4.994], [1.573, 2.55, -4.994], [-4.718, 5.681, -4.994], [-1.573, 7.647, -4.994], [-1.573, 5.681, -4.994], [1.573, 5.109, -3.178], [1.573, 3.217, -3.178], [-1.573, 5.109, -3.178], [-1.573, 3.217, -3.178], [4.718, 5.109, -3.178], [-1.573, 8.314, -3.178], [-4.718, 5.109, -3.178], [1.573, 8.314, -3.178], [0.0, 2.55, -2.27], [0.0, 0.584, -2.27], [-3.145, 2.55, -2.27], [3.145, 5.681, -2.27], [3.145, 2.55, -2.27], [-3.145, 5.681, -2.27], [0.0, 7.647, -2.27], [0.0, 5.681, -2.27], [3.145, 5.109, -0.454], [3.145, 3.217, -0.454], [0.0, 5.109, -0.454], [0.0, 3.217, -0.454], [0.0, 0.012, -0.454], [0.0, 8.314, -0.454], [-3.145, 5.109, -0.454], [-3.145, 3.217, -0.454], [1.573, 2.55, 0.454], [-4.718, 5.681, 0.454], [-1.573, 2.55, 0.454], [4.718, 5.681, 0.454], [-1.573, 7.647, 0.454], [-1.573, 5.681, 0.454], [1.573, 7.647, 0.454], [1.573, 5.681, 0.454], [4.718, 5.109, 2.27], [-1.573, 8.314, 2.27], [1.573, 5.109, 2.27], [1.573, 3.217, 2.27], [-4.718, 5.109, 2.27], [1.573, 8.314, 2.27], [-1.573, 5.109, 2.27], [-1.573, 3.217, 2.27], [3.145, 2.55, 3.178], [-3.145, 5.681, 3.178], [0.0, 2.55, 3.178], [0.0, 0.584, 3.178], [0.0, 7.647, 3.178], [0.0, 5.681, 3.178], [-3.145, 2.55, 3.178], [3.145, 5.681, 3.178], [0.0, 0.012, 4.994], [0.0, 8.314, 4.994], [3.145, 5.109, 4.994], [3.145, 3.217, 4.994], [-3.145, 5.109, 4.994], [-3.145, 3.217, 4.994], [0.0, 5.109, 4.994], [0.0, 3.217, 4.994], [-1.574, 7.652, 5.908], [-1.572, 5.687, 5.899], [1.574, 2.548, 5.906], [-4.716, 5.685, 5.905], [1.574, 7.654, 5.904], [1.572, 5.689, 5.884], [-1.573, 2.553, 5.909], [4.718, 5.687, 5.899], [1.575, 5.109, 7.679], [-1.568, 5.112, 7.707], [4.723, 5.115, 7.71], [-4.711, 5.115, 7.725], [1.578, 8.319, 7.724], [-1.577, 8.315, 7.737], [1.578, 3.213, 7.736], [-1.57, 3.216, 7.738], [3.13, 5.697, 8.581], [0.02, 5.693, 8.584], [0.001, 0.586, 8.615], [-3.126, 5.686, 8.626], [0.007, 7.661, 8.636], [-3.144, 7.638, 8.652], [0.004, 2.536, 8.644], [3.142, 7.666, 8.65], [3.106, 5.111, 10.356], [0.04, 5.097, 10.36], [-0.012, 10.227, 10.445], [-3.088, 5.142, 10.456], [0.02, 8.333, 10.453], [0.006, 3.209, 10.472], [3.136, 3.219, 10.503], [-3.157, 3.244, 10.488], [4.657, 5.696, 11.25], [-4.697, 5.688, 11.288], [-1.473, 5.723, 11.322], [-1.555, 7.686, 11.386], [1.586, 5.682, 11.394], [-1.582, 2.572, 11.406], [1.568, 7.655, 11.41], [1.564, 2.562, 11.476], [3.629, 5.463, 13.213], [-0.088, 5.664, 13.187], [1.272, 7.938, 13.382], [-4.554, 5.116, 13.41], [-0.694, 8.372, 13.766], [-1.542, 2.969, 13.871], [1.236, 2.9, 13.941], [-2.351, 4.793, 15.334], [1.74, 4.7, 15.527], [1.714, 7.622, 15.638], [-0.406, 9.845, 15.625], [-2.521, 7.658, 16.084], [-0.303, 2.6, 16.352], [-0.362, 5.53, 16.497], [-4.455, 5.285, 16.618], [3.795, 5.537, 16.518], [1.785, 1.921, 18.338], [-0.318, 7.098, 18.278], [3.854, 6.971, 18.475], [-2.325, 4.923, 18.913], [1.683, 4.918, 18.732], [5.961, 4.921, 18.772], [-2.433, 7.861, 19.208], [1.781, 7.99, 19.12], [-0.306, 2.78, 19.311]]}}], "notes_on_the_results": {"notes": ["in 1 of its 2 cells the two crystals have mixed, so the interface isn't abrupt: the barrier there is that of the mixed layer found, and not of the contact's own crystal and face, and the interface energy includes the heat of that reaction, as far as this thin cell and short search let it go", "the search could add or remove atoms at the chemical potentials given, as if from a reservoir, and the interface energy includes what that gained; had the two crystals been their only source, with pure elements left over or the alloy's proportions shifted, the same cells would give 1.48 J/m², or less if those elements reacted in turn", "the bulk lattices, and any relaxation that isn't's, with its printed forces, are from older builds, which hold a lanthanide's 4f shell in the core by other PAW files: pslibrary's, with an added f projector"]}, "run_times": ["structure search with the learned potential PET-MAD, 2 runs (175 to 178 atoms): 867 to 885 s each on 16 vCPUs (AMD EPYC).", "r²SCAN relaxation in our DFT code, 2 runs (175 to 178 atoms): 231 to 280 s each on 16 vCPUs (AMD EPYC).", "r²SCAN single point of a contact's cell in our DFT code, 2 runs (175 to 178 atoms): 77 to 78 s each on 32 vCPUs (AMD EPYC).", "r²SCAN single point of the bulk semiconductor in our DFT code (4 atoms): 4 s on 16 vCPUs (AMD EPYC).", "r²SCAN single points of the bulk references in our DFT code, 2 runs (3 to 4 atoms): 5 s each on 8 vCPUs (AMD EPYC).", "r²SCAN single points of the bulk references in our DFT code, 4 runs (1 to 4 atoms): 4 to 7 s each on 16 vCPUs (AMD EPYC, Intel Xeon)."]}